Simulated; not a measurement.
{"formula": "C6H3FeN2O5", "space_group": "C2/c", "property": "Bader charges", "method": {"name": "r²SCAN+rVV10, with Bader's analysis of the density", "program": "our DFT code", "known_error": "In our tests on over 100 crystals, our DFT code's and VASP's mean charges of an element differed by 0.01 e in the median, and by about 0.3 e at most, in perchlorates, where our DFT code's match a calculation with all the electrons."}, "notes": ["Sites are numbered by element in the order of the structure's list, and are given only where an element's atoms differ by 0.05 e or more.", "A Bader charge is not an oxidation state: in a salt it's usually smaller, and in an alloy it also counts how the atoms share the space.", "Our own script averages the atoms' charges, and gives any maximum of the density on a bond between two like atoms of a non-metal or metalloid to those atoms.", "The remaining notes are on the crystal's structure and ground state.", "Without a U, the gap in r²SCAN+rVV10 of a compound with moments on an open d shell can be several times too narrow.", "r²SCAN+rVV10 can choose the wrong magnetic order, or give one to a crystal that really has none."], "values": {"mean_charges_e": {"Fe": 1.93, "C": 1.03, "O": -1.22, "N": -1.31, "H": 0.2}, "charges_of_unlike_sites_e": {"Fe1": 1.88, "Fe2": 1.98, "C1": 0.48, "C2": 1.1, "C3": 1.77, "C4": 0.69, "C5": 0.42, "C6": 1.74, "O1": -1.22, "O2": -1.16, "O3": -1.21, "O4": -1.24, "O5": -1.26, "H1": 0.04, "H2": 0.03, "H3": 0.53}, "mean_basin_volumes_Å3": {"Fe": 7.8, "C": 6.7, "O": 15.4, "N": 13.5, "H": 5.3}}, "structure": {"cell": {"a": 7.868, "b": 9.233, "c": 18.781, "beta": 91.4}, "sites": [["Fe", "4c", 0.25, 0.25, 0], ["Fe", "4e", 0, 0.0241, 0.25], ["C", "8f", 0.0163, 0.2464, 0.8769], ["C", "8f", 0.0266, 0.4786, 0.8966], ["C", "8f", 0.0543, 0.0935, 0.8964], ["C", "8f", 0.0622, 0.3743, 0.4282], ["C", "8f", 0.0933, 0.3112, 0.6726], ["C", "8f", 0.2085, 0.252, 0.7275], ["O", "8f", 0.0185, 0.0092, 0.3537], ["O", "8f", 0.0833, 0.2926, 0.0685], ["O", "8f", 0.1228, 0.0728, 0.9562], ["O", "8f", 0.1803, 0.1684, 0.2436], ["O", "8f", 0.1942, 0.1211, 0.7464], ["N", "8f", 0.0889, 0.3517, 0.9187], ["N", "8f", 0.0836, 0.4571, 0.6584], ["H", "8f", 0.1271, 0.3931, 0.48], ["H", "8f", 0.1563, 0.3198, 0.3948], ["H", "8f", 0.1515, 0.5358, 0.685]], "relaxed_in": "r²SCAN+rVV10", "starting_structure": "a measured one from the Crystallography Open Database"}, "ground_state": {"method": "r²SCAN+rVV10", "program": "our DFT code", "energy_above_hull_meV_per_atom": 195, "magnetic_order": "antiferromagnetic"}, "notes_on_the_results": {"notes": ["The remaining notes are on the crystal's structure and ground state.", "Its volume ends 7% smaller and its cell's a ends 7% shorter than in the measured structure from which it began.", "An atom of Fe has a shortest bond of 1.90 Å, against 2.07 in the starting structure."]}, "run_times": {"this_property": ["Our DFT code, r²SCAN+rVV10 single point with Bader charges (136 atoms, 32 k-points, spin-polarised): 4.1 min on 16 vCPUs (AMD EPYC)."]}}